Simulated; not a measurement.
{"title": "Br• breaking the Si–Si back bond of (*Si)(*SiH)SiBr₂, on Si(110), with one H on each top Si atom (after 1 HBr)", "sort": "a radical's attack on a back bond", "process": "chemical etching, by neutral molecules or atoms in a vacuum, with no ions, light or solvent", "equation": "(*Si)(*SiH)SiBr₂ + Br(g) → (*SiH)SiBr₃ + *Si•", "notation": "A star marks an atom that is bound to the rest of the solid, a dot a dangling bond, and (g) one molecule or atom in the gas.", "surface": "Si(110), with one H on each top Si atom. On the reacting Si atom, Br took the place of H. The surface had already been through (*Si)(*SiH)₂SiBr + HBr(g) → (*Si)(*SiH)SiBr₂ + *SiH₂. Each earlier step gave the lowest such product that a search found, whatever its barrier.", "molecules": ["Br, bromine atom"], "series": [{"series": "A radical breaks one of a surface atom's bonds (the etchant: Br; the surface: Si(110), with one H on each top Si atom; the site: 1; the atom's end groups: Br₂; the atom's bonds to the solid: 2; the atom that the radical attacks: the reacting one; the earlier steps: 1 × HBr; the kind of bond: one to the solid)", "what_changes": "the bond", "here": "to *Si (a back bond)"}, {"series": "A radical breaks one of a surface atom's bonds (the etchant: Br; the atom's end groups: Br₂; the atom's bonds to the solid: 2; the atom that the radical attacks: the reacting one; the earlier steps: 1 × HBr; the kind of bond: one to the solid)", "what_changes": "the surface and its site, and where an atom has unlike bonds the one that breaks", "here": "Si(110), with one H on each top Si atom; site 1; (*Si)(*SiH)SiBr₂; bond to *Si (a back bond)"}, {"series": "A radical breaks one of a surface atom's bonds (the etchant: Br; the surface: Si(110), with one H on each top Si atom; the site: 1; the atom's end groups at first: Br; the atom that the radical attacks: the reacting one; the kind of bond: one to the solid; the earlier steps' gas: HBr)", "what_changes": "the number of earlier steps on that atom, and where an atom has unlike bonds the one that breaks", "here": "1, (*Si)(*SiH)SiBr₂, bond to *Si (a back bond)"}, {"series": "A radical breaks one of a surface atom's bonds (the etchant: X; the surface: Si(110), with one H on each top Si atom; the site: 1; the bond: to *Si (a back bond); the atom's end groups: X₂; the atom's bonds to the solid: 2; the atom that the radical attacks: the reacting one; the earlier steps: 1 × HX)", "what_changes": "the halogen X", "here": "Br"}], "method": {"slab": "The slab was cut from the bulk crystal, with 5 atomic layers and an H-capped back. The lowest layer and its H are held. For this record DFT relaxed all but the 24 held atoms of the slab's 86 (Si₆₀H₂₄Br₂), in a periodic cell of 11.53 by 10.87 Å at 90° (1.25 nm²) that is 25 Å high.", "dft": "Plane-wave PAW DFT, with a cutoff of 510 eV (around which the plane waves fade out), a 2×2 mesh of k-points shifted from Γ by 0.5 and 0.5 of a step, Gaussian smearing of 0.01 eV and a dipole correction. Each gas is one molecule in a box, at the same cutoff. Structures were converged on r²SCAN+rVV10's own forces, to 0.03 eV/Å unless a doubt says otherwise, by our optimiser, in which a learned potential only chooses the next point. Each energy is then a single point with a search for lower electronic states, magnetic ones included. The values in HSE06-D3(BJ), rev-vdW-DF2 and RPBE are such single points on r²SCAN+rVV10's structures, and not those methods' own minima or saddles. RPBE has no dispersion term, so can put a state that dispersion binds, as it does a large adsorbed molecule, far too high.", "search": "Paths were searched with the potential PET-MAD (PET-MAD-S 1.6, learned from r²SCAN without spin), with D3(BJ) added. From 1 choice of reacting atoms it relaxed 96 poses with the bonds half made, tried to climb from 2 of them to saddles, and drove the bonds from 10 other starts, and found 10 paths, repeats included. One of the lowest paths was then tried in DFT. A path, or another reaction altogether, may exist. Beside those counts, a second search from 21 new starts, with another learned potential, offered DFT no further path. Paths that begin after some other reaction were refused. Products with no other broken bond were also sought from every side of the bond. In a further try DFT led the etchant to the bond along 5 open lines, which PET-MAD had helped to choose. On a line, one of the etchant's atoms was held near points 0.2 Å apart while the rest relaxed roughly, and was then let go. Saddles were sought freely from the humps of any line that ended as asked. Of 5 starts, 4 gave the step's new bonds with no other change, and 1 took the etchant to another atom or bond. On 2 lines of the former, the saddle that was found led elsewhere. That gave no whole path that could be used.", "zero_point_terms": "They are harmonic, from the vibrations of 10 atoms at and around the reacting bonds, with all the others held.", "warnings": "The optimiser's points go through the program's interface for dynamics, which can warn of a trajectory's energy whenever the search jumps to an unrelated structure. A real change of electronic state at a given structure shows against its single point, and is then listed as a doubt."}, "known_errors": ["For five abstractions of H from silanes and germane by H or Br atoms in the gas, whose measured activation energies are 0.03 to 0.22 eV, r²SCAN+rVV10 and HSE06-D3(BJ) gave no barrier, and CCSD(T) on r²SCAN+rVV10's paths was 67% too low, so all missed our mark. The highest step of one atom's removal didn't predict the measured activation energies of eight whole etches of Si and SiO₂, and missed our mark. Three of those, all by halogens or their atoms, had a stage for which no path to a stable product was found, and the other five were off by 0.8 eV on average (about 80%).", "In a random 44 steps with a whole barrier, a harder search from another seed moved that by a mean 0.04 eV (3%), and lowered no highest saddle by over 0.05 eV, but in two it found only a barrier 0.3 or 0.5 eV (5 or 48%) higher. Of eight with a partial or stray path, it lowered one by 1.05 eV (75% of those barriers' mean). Of 11 with no barrier, it gave a saddle in one. ", "Energies are electronic ones, extrapolated to no smearing, with no zero-point, thermal or entropy terms and no spin–orbit coupling. They hold for this slab and coverage, and the slab's size wasn't varied for this case.", "A surface that earlier steps prepared may not be in its lowest form. ", "So the lack of a path doesn't show that this step is hard.", "An earlier step can leave the site far uphill, by up to 4 eV on diamond and SiC and about 1 eV on H-ended (110) faces of Si and Ge. The next step can relieve that strain, which may then be half or more of its reaction energy."], "doubts": ["Semilocal DFT spreads an unpaired electron too widely, which usually lowers a radical's barriers, and can remove them.", "Spin–orbit coupling is left out. It lowers a free halogen atom more than a bound one, so energies from the gas are too low, slightly for Cl and most for I.", "Some of these results are doubtful; see the notes after them."], "reacting_bonds": {"mechanism_searched": "The radical binds to the reacting Si atom, and the bond parts. An attack on the bond's other atom is another step.", "where_the_product's_search_began": "directly", "bonds_to_form": ["Si49–Br87"], "bonds_to_break": ["Si49–Si46"]}, "outcome": "No path for this step was found, so the barrier is unknown. The search ended thus: “It reacted in another way first.” The product is the lowest that a separate search with the potential found, relaxed by DFT. One line along which DFT led the etchant did end with the step's bonds made and parted, though it gave no saddle that leads there. In r²SCAN+rVV10 its rough points rose by up to 0.12 eV, and its top lay at -0.30 eV from the reactants apart. So from that line's start the barrier is probably no higher than that rise.", "values": [{"quantity": "barrier", "definition": "No path was found.", "eV": null}, {"quantity": "reaction energy", "definition": "The energy of the surface after the step less that of the reactants apart. It's negative where the step releases energy.", "eV": {"r²SCAN+rVV10": -2.78, "HSE06-D3(BJ)": -2.59, "rev-vdW-DF2": -2.64, "RPBE": -2.63}, "agreement": "The slab's 3 methods with dispersion agree on the sign, and span 0.19 eV, or 7% of r²SCAN+rVV10's value. RPBE, without dispersion, has the same sign as r²SCAN+rVV10.", "zero_point_term_to_add_eV": {"r²SCAN+rVV10": 0.03}}], "states": {"about": "All of these are r²SCAN+rVV10's, unless a key names another method. An atom's number is its place in the cell, and a bonded neighbour is any atom within about 1.3 times the sum of the covalent radii, which at a saddle can be a mere contact. Energies count from the surface before the step, with any arriving gas far away. Stiff vibrations are the harmonic ones above 1300 cm⁻¹, of the atoms around the reacting bonds alone. Bader's charges are left out where their basins were doubtful, and on a slab with covalent bonds between like atoms, where their signs can mislead. Löwdin's are on another scale, and are too positive by the electrons that their orbitals miss, as their mean shows. Atoms' moments are Hirshfeld's. A slab's gap and edges are those of the whole thin slab at its k-points, surface states and underside included, so they aren't the material's own. Those points omit Γ, so they can overstate even the slab's gap, and serve only to compare states. The dipole is the whole cell's, and is positive where its positive end is on top.", "in_order": [{"state": "the surface before the step", "is": "a minimum", "lengths_Å": {"Si49–Si46": 2.48}, "stiff_vibrations_per_cm": [2165], "bonded_neighbours_Å": {"Si46": "Si37 2.36, Si39 2.36, Si28 2.44, Si49 2.48", "Si49": "Br85 2.29, Br84 2.30, Si56 2.36, Si46 2.48"}, "loewdin_charges_e": {"Si46": 0.01, "Si49": 0.48, "mean of all atoms": 0.04}, "gap_eV": {"r²SCAN+rVV10": 1.98, "HSE06-D3(BJ)": 2.42}, "band_edges_from_the_vacuum_eV": {"r²SCAN+rVV10": {"highest_filled": -5.56, "lowest_empty": -3.58}, "HSE06-D3(BJ)": {"highest_filled": -5.82, "lowest_empty": -3.39}}, "dipole_e_Å": -0.21}, {"state": "the arriving gas", "is": "an atom of Br", "bonded_neighbours_Å": {"Br87": "none"}, "loewdin_charges_e": {"Br87": 0.01, "mean of all atoms": 0.01}, "moments_muB": {"molecule": 1.0, "Br87": 1.0}}, {"state": "the surface after the step", "is": "a minimum", "energy_eV": -2.78, "lengths_Å": {"Si49–Br87": 2.23, "Si49–Si46": 4.94}, "stiff_vibrations_per_cm": [2152], "bonded_neighbours_Å": {"Si46": "Si28 2.33, Si39 2.33, Si37 2.33", "Si49": "Br85 2.22, Br84 2.22, Br87 2.23, Si56 2.36", "Br87": "Si49 2.23"}, "loewdin_charges_e": {"Si46": 0.01, "Si49": 0.71, "Br87": -0.17, "mean of all atoms": 0.04}, "moments_muB": {"cell": 1.0, "Si46": 0.55}, "gap_eV": {"r²SCAN+rVV10": 1.17, "HSE06-D3(BJ)": 1.52}, "band_edges_from_the_vacuum_eV": {"r²SCAN+rVV10": {"highest_filled": -5.41, "lowest_empty": -4.24}, "HSE06-D3(BJ)": {"highest_filled": -5.62, "lowest_empty": -4.1}}, "dipole_e_Å": -0.24}]}, "structures": {"about": "Positions in Å of the reacting groups and the atoms that hold them, with the vacuum along +z. The minima and saddles are r²SCAN+rVV10's. The slab is periodic in its plane, so two bonded atoms may be printed a cell apart.", "the surface before the step": "Si28 5.76 4.04 11.20; Si37 3.80 1.29 13.07; Si39 7.66 1.35 13.04; Si46 5.71 2.67 13.22; Si49 5.33 3.77 15.41; Si56 3.74 5.46 14.99; Br84 3.96 2.68 16.91; Br85 6.97 3.79 17.00", "the surface after the step": "Si28 5.77 4.08 11.05; Si37 3.83 1.36 12.98; Si39 7.68 1.35 12.97; Si46 5.76 2.67 12.90; Si49 4.56 4.99 17.09; Si56 3.47 5.68 15.13; Br84 5.63 3.04 17.03; Br85 5.87 6.46 18.11; Br87 2.83 4.73 18.47"}, "notes_on_the_results": {"doubts": ["One of the potential's lowest adsorbed complexes reacted as DFT relaxed it, by this step or another, so there may be a way with no barrier."]}, "run_times": ["r²SCAN+rVV10 relaxation, with the learned potential PET-MAD choosing the steps, 12 runs (84 to 87 atoms): 37 to 1,664 s each on 16 vCPUs (AMD EPYC, Intel Xeon).", "r²SCAN+rVV10 single point, with a search for lower electronic states, 12 runs (84 to 87 atoms): 52 to 256 s each on 16 vCPUs (AMD EPYC, Intel Xeon, Intel Xeon 6975P-C).", "search for the lowest product with the learned potential PET-MAD and D3(BJ), 3 runs (86 to 87 atoms): 163 to 248 s each on 16 vCPUs (AMD EPYC, Intel Xeon).", "r²SCAN+rVV10 relaxation of a molecule in the DFT code, with the learned potential PET-MAD choosing the steps, 2 runs (1 to 2 atoms): 11 to 67 s each on 8 vCPUs (AMD EPYC).", "r²SCAN+rVV10 single point of a molecule in the DFT code, with a search for lower electronic states, 2 runs (1 to 2 atoms): 13 to 63 s each on 8 vCPUs (AMD EPYC).", "relaxations with the learned potential PET-MAD and D3(BJ) (86 atoms): 135 s on 8 vCPUs (Intel Xeon).", "search for the step's paths with the learned potential PET-MAD and D3(BJ), 2 runs (87 atoms): 636 to 1,092 s each on 16 vCPUs (AMD EPYC, Intel Xeon).", "starts for a second search with the learned potential PET-MAD and D3(BJ), 2 runs (87 atoms): 149 to 227 s each on 8 vCPUs (AMD EPYC, Intel Xeon).", "searches for saddles and their ends with a learned potential, and not DFT, 2 runs (87 atoms): 108 to 227 s each on one shared H100.", "r²SCAN+rVV10 search for saddles and their ends in the DFT code, with the learned potential PET-MAD choosing the steps, 2 runs (87 atoms): 5,232 to 6,828 s each on 16 vCPUs (AMD EPYC, Intel Xeon).", "rev-vdW-DF2 single point of a molecule in the DFT code, with a search for lower electronic states (1 atoms): 55 s on 8 vCPUs (AMD EPYC).", "RPBE single point of a molecule in the DFT code, with a search for lower electronic states (1 atoms): 26 s on 8 vCPUs (AMD EPYC).", "HSE06-D3(BJ) single point of a molecule in the DFT code, with a search for lower electronic states (1 atoms): 24 s on 8 vCPUs (AMD EPYC).", "rev-vdW-DF2 single point, with a search for lower electronic states, 3 runs (86 to 87 atoms): 65 to 198 s each on 16 vCPUs (AMD EPYC 9755, Intel Xeon).", "RPBE single point, with a search for lower electronic states, 3 runs (86 to 87 atoms): 59 to 104 s each on 16 vCPUs (AMD EPYC, Intel Xeon).", "HSE06-D3(BJ) single point, with a search for lower electronic states, 3 runs (86 to 87 atoms): 14 to 18 s each on one H100.", "r²SCAN+rVV10 force constants by finite differences in the DFT code, 4 runs (86 to 87 atoms): 352 to 1,485 s each on 16 vCPUs (Intel Xeon).", "r²SCAN+rVV10 force constants by finite differences in the DFT code (1 atoms): 67 s on 8 vCPUs (AMD EPYC).", "search for open lines to the bond with the learned potential PET-MAD and D3(BJ) (87 atoms): 784 s on 16 vCPUs (AMD EPYC).", "r²SCAN+rVV10 search for a direct attack in the DFT code, with the learned potential PET-MAD choosing the steps, 5 runs (87 atoms): 862 to 4,718 s each on 16 vCPUs (AMD EPYC, Intel Xeon).", "search for an intact product with the learned potential PET-MAD and D3(BJ) (87 atoms): 205 s on 16 vCPUs (Intel Xeon)."]}